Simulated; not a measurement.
{"formula": "PbHf3O8", "space_group": "P2", "property": "refractive index and optical absorption", "method": {"name": "r²SCAN by independent particles, moved to HSE06's gap, without excitons, local fields, phonons or spin–orbit coupling", "program": "dft", "known_error": "In our tests on 54 crystals with direct gaps over 1.2 eV, it missed the refractive index measured below the gap by 3% on average, while Abbe numbers were about a quarter too high, and absorption near the edge was often only half the measured."}, "notes": ["If p, d or f levels of Pb form a band edge, spin–orbit coupling mixes them, which can brighten a weak or forbidden transition, though not one that parity forbids, and can shrink the spread between polarisations.", "The onsets share the error of HSE06's gap. In our tests on 150 semiconductors to which it gave 1 to 4 eV, HSE06 missed the measured gap by 0.3 eV on average, and was up to about 1 eV too narrow in ionic ones.", "The remaining notes are on the crystal's structure and ground state.", "The gap in r²SCAN is typically 20 to 30% too narrow, by our tests."], "structure": {"cell": {"a": 4.947, "b": 5.796, "c": 5.268, "beta": 90.31}, "sites": [["Pb", "1a", 0, 0, 0], ["Hf", "1b", 0, 0.3672, 0.5], ["Hf", "1c", 0.5, 0.4997, 0], ["Hf", "1d", 0.5, 0.8568, 0.5], ["O", "2e", 0.229, 0.2899, 0.8204], ["O", "2e", 0.2303, 0.0771, 0.3386], ["O", "2e", 0.2748, 0.5732, 0.3234], ["O", "2e", 0.2794, 0.7762, 0.8207]], "relaxed_in": "r²SCAN", "starting_structure": "a calculated one from the Alexandria database"}, "values": {"refractive_index_at_long_wavelengths": 2.1, "electronic_permittivity": 4.42, "refractive_index_at_589_nm": 2.16, "refractive_index_at_589_nm_by_polarisation": {"along b": 2.12, "along a": 2.16, "along c": 2.19}, "birefringence_at_long_wavelengths": 0.072, "birefringence_at_589_nm": 0.077, "abbe_number": 28, "onset_of_direct_absorption_at_1_per_μm_eV": 4.03, "onset_above_band_gap_eV": 0.08, "onset_of_direct_absorption_at_10_per_μm_eV": 4.35, "direct_absorption_at_589_nm_per_μm": 0, "efficiency_of_an_ideal_solar_cell_0.5_μm_thick_by_direct_absorption_percent": 0.0}, "ground_state": {"method": "r²SCAN", "program": "dft", "energy_above_hull_meV_per_atom": 35, "magnetic_order": "none"}, "notes_on_the_results": {"notes": ["Every transition is moved up by 1.05 eV, which makes the least direct gap 3.98 eV, as in HSE06. The band gap in HSE06 is 3.94 eV, and without phonons nothing is absorbed between the two.", "The transition across r²SCAN's least direct gap, at Γ, is weak: its Kane energy 2|p|²/m is 0.68 eV, as a mean over polarisations. That is summed over the 2 transitions within about 0.03 eV of the lowest. The first transition at that point whose mean Kane energy is 1 eV or more lies 0.24 eV higher.", "Some polarisation reaches 1 per μm at 3.99 eV, and at 4.12 eV all of them do, a spread of 0.13 eV. The first polarisation lies nearly perpendicular to the bc plane and the last along b, 90° apart.", "Up to 11 eV, the mean ε₂, smoothed by 0.1 eV, has peaks of 2.6 at 5.9 eV and 7.6 at 8.5 eV."]}, "run_times": {"this_property": ["HSE06 single point with band energies (12 atoms, 72 k-points, bands at 8 k-points): 36 s on 16 vCPUs (Intel Xeon).", "r²SCAN single point with independent-particle optics (12 atoms, 108 k-points, 120 bands, k·p interpolation between the k-points): 2.0 min on 4 vCPUs (Intel Xeon).", "r²SCAN single point with independent-particle optics (12 atoms, 108 k-points, 1 k-point for the optics, 34 empty bands): 53 s on 4 vCPUs (Intel Xeon).", "Together these used 21 vCPU-minutes."]}}